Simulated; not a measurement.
{"formula": "Sr2AlUO6", "space_group": "Fm-3m", "property": "Bader charges", "method": {"name": "r²SCAN+U (U = 1 eV on uranium), with Bader's analysis of the density", "program": "our DFT code", "known_error": "In our tests on over 100 crystals, our DFT code's and VASP's mean charges of an element differed by 0.01 e in the median, and by about 0.3 e at most, in perchlorates, where our DFT code's match a calculation with all the electrons."}, "notes": ["A Bader charge is not an oxidation state: in a salt it's usually smaller, and in an alloy it also counts how the atoms share the space.", "Our own script averages the atoms' charges, and gives any maximum of the density on a bond between two like atoms of a non-metal or metalloid to those atoms.", "The values leave out spin–orbit coupling.", "The remaining notes are on the crystal's structure and ground state.", "The ground state's moments on uranium are the spins alone, without the orbital moments that spin–orbit coupling brings. The real moments on uranium, and their order, may be quite different, or they may vanish.", "In our tests on UO₂, CeO₂ and CeF₃, the gap in r²SCAN+U was about 1 to 3 eV too narrow (against the measured gaps in Chen and Kaltsoyannis, J. Phys. Chem. C 126, 11426, 2022; Lukens et al., Chemical Science, 2023; and Itoh et al., Journal of Luminescence, 2009).", "With spin–orbit coupling a gap in r²SCAN+U is usually too narrow, so it needn't be nearer the real one than the gap without.", "r²SCAN+U can choose the wrong magnetic order, or give one to a crystal that really has none."], "caution": "The crystal's structure or ground state is in some doubt; see the notes after the results.", "values": {"mean_charges_e": {"Sr": 1.63, "Al": 2.59, "U": 2.73, "O": -1.43}, "mean_basin_volumes_Å3": {"Sr": 16.6, "Al": 3.2, "U": 14.3, "O": 13.5}}, "structure": {"cell": {"a": 8.082}, "sites": [["Sr", "8c", 0.25, 0.25, 0.25], ["Al", "4a", 0, 0, 0], ["U", "4b", 0.5, 0.5, 0.5], ["O", "24e", 0.2365, 0, 0]], "relaxed_in": "r²SCAN+U (U = 1 eV on uranium)", "starting_structure": "a calculated one from the Alexandria database"}, "ground_state": {"method": "r²SCAN+U", "program": "our DFT code", "energy_above_hull_meV_per_atom": 25, "magnetic_order": "antiferromagnetic", "kind_of_order_is_decided_in_this_method": false}, "notes_on_the_results": {"notes": ["The remaining notes are on the crystal's structure and ground state.", "The magnetic order is undecided, since the lowest states are too close to rank with confidence.", "The gap depends on the order: in r²SCAN+U and on the same k-points, another state, with a net moment of 1.0 μB per formula unit, has a gap that is 0.11 eV narrower."]}, "run_times": {"this_property": ["Our DFT code, r²SCAN+U single point with Bader charges (20 atoms, 256 k-points, spin-polarised): 16 s on 16 vCPUs (AMD EPYC)."]}}